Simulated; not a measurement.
{"formula": "Cs2CaCl4", "space_group": "I4/mmm", "property": "band gap", "method": {"name": "HSE06, without phonons or spin–orbit coupling, but for the values that name the coupling", "program": "dft"}, "notes": ["Coordinates of k are in the reciprocal axes of the conventional cell."], "values": {"band_gap_eV": 6.52, "gap_type": "indirect", "valence_top_at": "zone-boundary point k = (0.5, 0.5, 0)", "conduction_bottom_at": "Γ", "least_direct_gap_eV": 6.62, "least_direct_gap_at": "Γ", "band_gap_with_spin_orbit_eV": 6.51}, "structure": {"cell": {"a": 5.329, "c": 17.151}, "sites": [["Cs", "4e", 0, 0, 0.3568], ["Ca", "2a", 0, 0, 0], ["Cl", "4c", 0, 0.5, 0], ["Cl", "4e", 0, 0, 0.1584]], "relaxed_in": "r²SCAN+rVV10", "starting_structure": "a calculated one from the Materials Project"}, "ground_state": {"method": "r²SCAN+rVV10", "program": "dft", "energy_above_hull_meV_per_atom": 7, "band_gap_eV": 5.75, "magnetic_order": "none"}, "notes_on_the_results": {"notes": ["The gap with spin–orbit coupling is HSE06's, less the 0.01 eV that the coupling takes from the gap in r²SCAN on this structure."], "on_the_method": {"known_error": "In our tests on 19 halides to which it gave over 6 eV, HSE06 was 2 eV narrower than the measured gap on average."}}, "run_times": {"this_property": ["HSE06 single point with band energies (7 atoms, 32 k-points, bands at 3 k-points): 6 s on 16 vCPUs (AMD EPYC).", "r²SCAN single point, 2 runs (7 atoms): 3 s (36 k-points) and 5 s (147 k-points) on 4 vCPUs (AMD EPYC).", "r²SCAN single point with band energies, 2 runs (7 atoms, 36 k-points): 3 s (bands at 14 k-points) and 10 s (bands at 50 k-points) on 4 vCPUs (AMD EPYC).", "r²SCAN+SOC single point with band energies (7 atoms, 36 k-points, with a search for the band edges over many further k-points): 8 s on 16 vCPUs (Intel Xeon).", "Together these used 5.1 vCPU-minutes.", "Of these, the runs added for a study of the band edges with spin–orbit coupling (methods run: r²SCAN, r²SCAN+SOC) used 3.5 vCPU-minutes.", "A calculation may also rest on runs that weren't added for it."]}}